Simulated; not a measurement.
{"formula": "CsAg2VO4", "space_group": "I-42m", "property": "electric field gradients and quadrupole couplings", "method": {"name": "r²SCAN", "program": "dft", "known_error": "In our tests on 74 crystals, 83 quadrupole couplings of various elements lay typically 10% from the measured ones, and within 25% four times in five, though small ones can be far off."}, "notes": ["The gradients are for atoms at rest. Vzz is the tensor's principal value of largest size. A coupling is the size of eQVzz/h, for the isotope's tabulated quadrupole moment Q (Stone, IAEA, INDC(NDS)-0833, 2021).", "The remaining notes are on the crystal's structure and ground state.", "r²SCAN puts Cu's and Ag's filled d levels too high, so such a compound's gap is typically 0.8 to 1.5 eV too narrow, and can close."], "values": {"sites": {"Cs": {"Vzz_1e21_V_per_m2": -2.1, "asymmetry": 0.0, "isotope": "133Cs", "quadrupole_coupling_size_MHz": 0.174, "highest_NQR_line_MHz": 0.037}, "Ag": {"Vzz_1e21_V_per_m2": 9.51, "asymmetry": 0.0}, "V": {"Vzz_1e21_V_per_m2": -2.32, "asymmetry": 0.0, "Vzz_axis": "along c", "isotope": "51V", "quadrupole_coupling_size_MHz": 2.92, "highest_NQR_line_MHz": 0.626}, "O": {"Vzz_1e21_V_per_m2": -3.88, "asymmetry": 0.51, "isotope": "17O", "quadrupole_coupling_size_MHz": 2.4, "highest_NQR_line_MHz": 0.689}}}, "structure": {"cell": {"a": 5.886, "c": 7.709}, "sites": [["Cs", "2a", 0, 0, 0], ["Ag", "4d", 0, 0.5, 0.25], ["V", "2b", 0, 0, 0.5], ["O", "8i", 0.1671, 0.1671, 0.3677]], "relaxed_in": "r²SCAN", "starting_structure": "a calculated one from the Alexandria database"}, "ground_state": {"method": "r²SCAN", "program": "dft", "energy_above_hull_meV_per_atom": 36, "magnetic_order": "none"}, "notes_on_the_results": {"notes": ["By Löwdin's projections, V's d orbitals hold 3.30 electrons, and dxy + dx²−y² − (dxz + dyz)/2 − dz² is −0.02, with z along the axis of Vzz. These counts move charge from anions to cations, so they compare only between sites with like neighbours, and to about 0.03 electron. A positive imbalance makes Vzz more positive, but uneven p orbitals, which aren't counted, often outweigh it."]}, "run_times": {"this_property": ["r²SCAN single point with electric field gradients (8 atoms, 7×7×7 k-mesh): 17 s on 4 vCPUs (Intel Xeon).", "r²SCAN single point (8 atoms, 7×7×7 k-mesh): 22 s on 4 vCPUs (Intel Xeon).", "Together these used 2.6 vCPU-minutes."]}}